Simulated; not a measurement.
{"formula": "CsCu2ICl2", "space_group": "P2_1/m", "property": "band gap", "method": {"name": "HSE06, without phonons or spin–orbit coupling, but for the values that name the coupling", "program": "dft", "known_error": "In our tests on 80 compounds of Cu or Ag, HSE06 missed the measured gap by 0.35 eV on average, and was usually too narrow."}, "notes": ["The change that spin–orbit coupling makes to the gap is from HSE06 made self-consistent with it."], "structure": {"cell": {"a": 7.481, "b": 5.538, "c": 8.487, "beta": 110.19}, "sites": [["Cs", "2e", 0.1654, 0.25, 0.3586], ["Cu", "4f", 0.3878, 0.5088, 0.8501], ["I", "2e", 0.7015, 0.25, 0.9151], ["Cl", "2e", 0.1226, 0.25, 0.7494], ["Cl", "2e", 0.6393, 0.25, 0.3839]], "relaxed_in": "r²SCAN+rVV10", "starting_structure": "a calculated one from the Materials Project"}, "values": {"band_gap_eV": 3.59, "gap_type": "direct", "valence_top_at": "Γ", "conduction_bottom_at": "Γ", "least_direct_gap_eV": 3.59, "band_gap_with_spin_orbit_eV": 3.52, "least_direct_gap_with_spin_orbit_eV": 3.52}, "ground_state": {"method": "r²SCAN+rVV10", "program": "dft", "energy_above_hull_meV_per_atom": 0, "band_gap_eV": 2.48, "band_gap_with_spin_orbit_eV": 2.44, "magnetic_order": "none"}, "run_times": {"this_property": ["HSE06 single point with band energies (12 atoms, 36 k-points, bands at 6 k-points): 35 s on 16 vCPUs (AMD EPYC).", "HSE06 single point (12 atoms, 12 k-points): 12 s on 16 vCPUs (AMD EPYC).", "HSE06+SOC single point (12 atoms, 12 k-points): 69 s on 16 vCPUs (AMD EPYC).", "Together these used 31 vCPU-minutes."]}}